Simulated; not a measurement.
{"formula": "Ag3Bi4O12", "space_group": "Im-3", "property": "orbital make-up of the electronic states", "method": {"name": "r²SCAN, with Löwdin's projections of the states", "program": "our DFT code", "known_error": "In our tests on 61 crystals, our DFT code and VASP agreed within 0.05 eV on a centre and 1 point on a share nine times in ten, but another choice of orbitals often changes a share by 10 to 60% of itself, and typically moves a centre by 0.1 eV, or by 0.3 for an early metal's d and 0.7 for a metal's p."}, "notes": ["Our DFT code projects the states on free atoms' orbitals, made orthogonal by Löwdin's method, and our own script averages over energy, so counts and shares are approximate.", "A shell's centre is the mean energy of the middle 80% of its filled states, over all its element's atoms, and its marks are the means around their 10% and 90% points. Its count includes its share of the bonds, so a formally empty shell has one too.", "What a shell has below the lowest energy that is counted, as in the 2s bands of N, O and F, is left out, so its count can be short.", "Energies are from the Fermi level, and states are counted down to −12 eV, or −17 for Bi 6s. A shell may have gaps between its marks, so its centre is a mean and needn't be a level. Weight in a distant band can pull a mark far out, and the centre too.", "Densities of states are of both spins, and are converged to about 5%, except beside narrow peaks and in dips. Those at the Fermi level are averaged over about 0.1 eV, so beside a steep edge they take in its tail.", "The rest of the states lies in shells that aren't named, such as most elements' outer s, or in no orbital, as between the atoms. Most metals' empty p shells aren't projected on, so their neighbours' counts and shares take in part of that weight.", "These states are calculated without spin–orbit coupling, which would split Bi 6p."], "caution": "The crystal's structure or ground state is in some doubt; see the notes after the results.", "structure": {"cell": {"a": 8.221}, "sites": [["Ag", "6b", 0, 0.5, 0.5], ["Bi", "8c", 0.25, 0.25, 0.25], ["O", "24g", 0, 0.1757, 0.3251]], "relaxed_in": "r²SCAN", "starting_structure": "a calculated one from the Alexandria database"}, "values": {"filled_shells": {"Ag 4d": {"electrons_per_atom": 9.2, "centre_eV": -4.41, "lower_mark_eV": -6.2, "upper_mark_eV": -2.1}, "Bi 6s": {"electrons_per_atom": 1.4, "centre_eV": -8.83, "lower_mark_eV": -10.8, "upper_mark_eV": -1.2}, "Bi 6p": {"electrons_per_atom": 1.2, "centre_eV": -4.68, "lower_mark_eV": -6.4, "upper_mark_eV": -2.2}, "O 2p": {"electrons_per_atom": 4.9, "centre_eV": -3.27, "lower_mark_eV": -6.5, "upper_mark_eV": -1.4}}, "states_at_the_fermi_level_per_eV_per_atom": 0.24, "mean_states_per_eV_per_atom_in_ranges_from_the_fermi_level": {"−1.5 to 0 eV": 0.29, "−0.3 to 0 eV": 0.4, "0 to 0.3 eV": 0.23, "0 to 1.5 eV": 0.27}, "shares_at_the_fermi_level_percent": {"O 2p": 58, "Ag 4d": 16, "Bi 6s": 14, "Bi 6p": 5, "the rest": 6}, "states_at_the_fermi_level_per_eV_per_atom_of_its_element": {"Ag 4d": 0.25, "Bi 6s": 0.17, "Bi 6p": 0.053, "O 2p": 0.22}}, "ground_state": {"method": "r²SCAN", "program": "our DFT code", "energy_above_hull_meV_per_atom": 35, "magnetic_order": "none"}, "notes_on_the_results": {"notes": ["Within 1.5 eV of the Fermi level the density of states, per eV and atom and averaged over about 0.1 eV, is highest (1.25) at the lower end of that range. Within 1.5 eV of the Fermi level it is lowest (0.062) at +0.65 eV.", "The remaining notes are on the crystal's structure and ground state.", "By the formula's charges, there are holes on its Ag or its anions, which r²SCAN may spread too far. So the real crystal may have moments or a gap, as most other salts with such holes do in our calculations."]}, "run_times": {"this_property": ["Our DFT code, r²SCAN single point with density of states (19 atoms, 6×6×6 k-mesh, 12×12×12 k-mesh for the density of states): 20 s on 16 vCPUs (AMD EPYC)."]}}